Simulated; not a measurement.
{"formula": "HoPS4", "space_group": "I4_1/acd", "property": "lattice thermal conductivity", "of": {"temperature_K": 300}, "method": {"name": "the phonons' Boltzmann equation with three-phonon, four-phonon and isotope scattering, and wave-like tunnelling between branches, on forces from r²SCAN", "program": "Our DFT code, phono3py 4.13 and FourPhonon 1.3, with our own scripts for the force constants", "known_error": "In our test of r²SCAN near 300 K on 44 crystals that are bonded in three dimensions, it lay typically 13% above single crystals' measured values and 50% above polycrystals', and one in ten was off by a factor of 2."}, "notes": ["The crystal is taken as perfectly ordered, and any mixing of its elements on one kind of site, as in a solid solution, would usually lower the conductivity, and greatly if their masses differ widely.", "The conductivity is a mean over directions, for the perfect lattice as it is at 0 K, whether or not that survives to this temperature.", "The force constants were fitted to the forces in 30 randomly displaced supercells, with Born charges found by perturbation theory in our DFT code with r²SCAN.", "The strongest bonds set the cubic forces' share, which says little of a loosely held atom.", "The carriers' medians are weighted by the heat that each mode carries, and that of the free path needn't be the product of the other two. These medians follow whichever modes still carry the heat, so more scattering can raise them.", "Branches are counted from the lowest at each wavevector.", "The phonons' mesh has 150 wavevectors, and a listed mode's share of the heat is that of all its equivalent wavevectors together. The modes nearest Γ also stand for the longer waves that the mesh misses, so their shares, and those of the lowest frequencies, depend on the mesh.", "Tunnelling between branches is in the conductivity, and is left out of the shares of the heat and of the medians.", "The 4f levels of Ho, which scatter phonons and hold heat in a real crystal, are left out.", "An element's sites are numbered in the order in which the structure lists them.", "Wavevectors q are in the reciprocal axes of the conventional cell.", "Our tests of these vibrations against measurement had no crystal with a partly filled 4f shell in the core.", "The remaining notes are on the crystal's structure and ground state.", "A real form can lie above another if it is made at high pressure or temperature. DFT can also misrank two forms, as r²SCAN puts rutile above anatase, and hcp Co above bcc.", "Ho is calculated as trivalent, with its 4f electrons held in the core, so their moment and levels are left out. Its PAW file is pslibrary's, regenerated with an added f projector that was set by agreement with VASP.", "The gap in r²SCAN is usually too narrow, but the 4f levels that are left out, above all Pr's and Tb's, can really lie inside a wide gap, and make the real one narrower still."], "values": {"conductivity_W_per_m_K": 1.4, "conductivity_by_axis_W_per_m_K": {"a": 1.4, "b": 1.4, "c": 1.4}, "isotopically_pure_conductivity_W_per_m_K": 1.4, "conductivity_in_100_nm_grains_W_per_m_K": 0.94, "conductivity_by_axis_within_one_100_nm_grain_W_per_m_K": {"a": 0.9, "b": 0.9, "c": 1.0}, "frequency_below_which_heat_is_carried_in_100_nm_grains_cm-1": {"50%": 37, "90%": 96}, "percent_of_heat_by_the_lowest_three_branches_in_100_nm_grains": 72, "lattice_thermal_diffusivity_mm2_per_s": 0.88, "isochoric_heat_capacity_MJ_per_m3_K": 1.57, "heat_carriers": {"median_free_path_nm": 52, "median_speed_km_per_s": 2.4, "median_lifetime_ps": 20, "percent_of_heat_capacity_that_carries_half_the_heat": 0.23}, "frequency_below_which_heat_is_carried_cm-1": {"50%": 29, "90%": 62}, "percent_of_heat_by_frequency_cm-1": {"0 to 20": 22, "20 to 40": 54, "40 to 60": 14, "60 to 80": 3, "80 to 100": 2, "100 to 120": 1, "over 120": 5}, "percent_of_heat_by_branch": {"1": 29, "2": 24, "3": 29, "4": 3, "5": 2, "6": 1, "7 to 144": 12}, "modes_that_carry_the_most_heat": [{"branch": 1, "at": "q = (1/5, 0, 0)", "equivalent_wavevectors": 4, "frequency_cm-1": 16, "speed_km_per_s": 2.4, "lifetime_ps": 100, "percent_of_heat": 10.4}, {"branch": 3, "at": "q = (1/5, 0, 0)", "equivalent_wavevectors": 4, "frequency_cm-1": 26, "speed_km_per_s": 4.0, "lifetime_ps": 24, "percent_of_heat": 6.6}, {"branch": 3, "at": "q = (1/5, 0, 1/3)", "equivalent_wavevectors": 8, "frequency_cm-1": 38, "speed_km_per_s": 4.0, "lifetime_ps": 13, "percent_of_heat": 6.0}, {"branch": 3, "at": "q = (1/5, 1/5, 0)", "equivalent_wavevectors": 4, "frequency_cm-1": 37, "speed_km_per_s": 3.8, "lifetime_ps": 27, "percent_of_heat": 5.7}, {"branch": 2, "at": "q = (1/5, 0, 0)", "equivalent_wavevectors": 4, "frequency_cm-1": 16, "speed_km_per_s": 2.5, "lifetime_ps": 50, "percent_of_heat": 5.6}, {"branch": 3, "at": "q = (0, 0, 1/3)", "equivalent_wavevectors": 2, "frequency_cm-1": 29, "speed_km_per_s": 4.9, "lifetime_ps": 29, "percent_of_heat": 5.5}, {"branch": 1, "at": "q = (1/5, 0, 1/3)", "equivalent_wavevectors": 8, "frequency_cm-1": 22, "speed_km_per_s": 2.3, "lifetime_ps": 34, "percent_of_heat": 5.2}, {"branch": 2, "at": "q = (1/5, 0, 1/3)", "equivalent_wavevectors": 8, "frequency_cm-1": 22, "speed_km_per_s": 2.5, "lifetime_ps": 23, "percent_of_heat": 4.0}], "heat_capacity_weighted_anharmonic_linewidth_percent_of_frequency": 3.5, "cubic_forces_at_classical_thermal_displacements_percent_of_harmonic": 16, "four_phonon_percent_of_heat_carrying_phonons_scattering": 6, "tunnelling_percent_of_conductivity": 20}, "structure": {"origin_choice": 2, "cell": {"a": 10.696, "c": 19.002}, "sites": [["Ho", "8a", 0, 0.25, 0.375], ["Ho", "8b", 0, 0.25, 0.125], ["P", "16e", 0.0375, 0, 0.25], ["S", "32g", 0.066, 0.0046, 0.8397], ["S", "32g", 0.0872, 0.1136, 0.0036]], "relaxed_in": "r²SCAN", "starting_structure": "a calculated one from the Materials Project"}, "ground_state": {"method": "r²SCAN", "program": "our DFT code", "energy_above_hull_meV_per_atom": 6, "magnetic_order_without_4f_moments": "none"}, "notes_on_the_results": {"notes": ["The conductivity would be 6% higher without four-phonon scattering, and 1% higher in the relaxation-time approximation.", "Our own correction for the longest sound waves, which phono3py's mesh samples poorly, gives 19% of the conductivity.", "The grains' walls are taken to scatter every phonon. The conductivity in grains includes 0.28 W/(m K) of tunnelling, which was calculated again with the walls' scattering added to the modes' widths. The values by axis within one grain include tunnelling.", "Tunnelling isn't calculated again for the mean values without four-phonon scattering and with one isotope of each element, but is held at 0.28 W/(m K).", "By the fitted force constants, the lowest optical mode at Γ is 53 cm⁻¹, moving the atoms mostly perpendicular to c, with 75% of its kinetic energy on Ho (50% on Ho2 and 25% on Ho1) and 20% on S (11% on S2); and the lowest mode of the waves that double the cell, at the zone-boundary point q = (0, 0, 1), is 34 cm⁻¹, moving the atoms mostly perpendicular to c, with 61% of its kinetic energy on Ho (31% on Ho2 and 30% on Ho1) and 33% on S (21% on S2 and 12% on S1). Under 40 cm⁻¹ the fit can be off by tens of cm⁻¹, and can hide a weak instability. A mode can be low because its atoms are heavy, so these shares needn't show which atom is held most loosely.", "A separate calculation of its harmonic spectrum, by frozen waves, found no imaginary mode at its own wavevectors.", "The remaining notes are on the crystal's structure and ground state.", "The crystal lies 6 meV per atom above another structure of this formula, one built by analogy with a form of LuPS₄, in space group P2_1/c."]}, "run_times": {"this_property": ["Drawing of randomly displaced supercells: 3 s on 4 vCPUs (Intel Xeon).", "Our DFT code, r²SCAN single point, 34 runs: from 28 s (144 atoms, 2 k-points) to 4.6 min (240 atoms, 4 k-points) on 16 vCPUs, summing to 46 min.", "Our DFT code, r²SCAN DFPT permittivity and Born charges with their ground state (48 atoms, 16 k-points, 16-point k-mesh for the field's response in a reduced basis): 9.4 min on 16 vCPUs (Intel Xeon).", "phono3py and FourPhonon, phonon Boltzmann transport with three-phonon scattering and randomly sampled four-phonon processes, after a fit of force constants to given forces (48 atoms, 150 three-phonon q-points): 9.3 min on 16 vCPUs (AMD EPYC).", "Together these used 17 vCPU-hours."]}}